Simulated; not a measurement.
{"formula": "Sc3ZrPt12", "space_group": "P4/mmm", "property": "optical response and colour of a metal", "method": {"name": "r²SCAN", "program": "dft", "known_error": "In our tests on 21 metals, its reflectance near 633 nm missed the measured one by 4 percentage points in the median, but by 19 to 28 in copper, TiN and AuAl₂, and in an earlier test by 38 in VN."}, "notes": ["The spectrum is that of independent particles, without local fields or spin–orbit coupling. The free electrons' damping isn't calculated, but taken as 0.1 eV. The transitions between bands are smeared by 0.1 eV, and their lifetimes, which would smooth peaks and dips, are left out.", "A reflectance is a flat surface's at normal incidence, and the colour is that of its mirror reflection in daylight. They and ε are means over polarisations. The film is free-standing and has that mean ε, and the sunlight is AM1.5G. The sphere is far smaller than the wavelength, and a value for a range is a mean over photon energy.", "The lowest plasmon is taken as the first energy at which ε₁ rises through zero with an ε₂ under 2, or under 5 if that zero is sharp. The strongest peak of energy loss can lie far higher. Over 8 eV ε₁ often grazes zero, so the plasmon can be many eV wide, and another zero could have counted. Its energy hasn't been tested against measurement."], "structure": {"cell": {"a": 3.99, "c": 15.947}, "sites": [["Sc", "1a", 0, 0, 0], ["Sc", "2g", 0, 0, 0.2473], ["Zr", "1b", 0, 0, 0.5], ["Pt", "1c", 0.5, 0.5, 0], ["Pt", "1d", 0.5, 0.5, 0.5], ["Pt", "2h", 0.5, 0.5, 0.2493], ["Pt", "4i", 0, 0.5, 0.1243], ["Pt", "4i", 0, 0.5, 0.3742]], "relaxed_in": "r²SCAN", "starting_structure": "a guess, made by putting other elements into a known structure and scaling its cell"}, "values": {"unscreened_plasma_energy_of_free_electrons_eV": 3.97, "least_unscreened_plasma_energy_over_polarisations_eV": 3.51, "polarisation_of_plasmon_and_onset": "across c", "lowest_plasmon_eV": 12.33, "interband_onset_eV": null, "reflectance_percent": {"450 nm": 61, "550 nm": 59, "633 nm": 57, "650 nm": 57}, "permittivity_at_633_nm": {"ε1": 20, "ε2": 34}, "interband_ε2": {"0.5 eV": 16, "0.75 eV": 24, "1 eV": 18, "1.25 eV": 18, "1.5 eV": 20, "2 eV": 34, "3 eV": 31, "5 eV": 8.9}, "colour_CIELAB": {"L*": 81, "a*": 0, "b*": -3, "C*": 3}, "sunlight_absorbed_by_an_opaque_piece_percent": 44, "daylight_through_a_10_nm_film_percent": 11, "width_of_hyperbolic_range_eV": 0.0, "absorption_of_a_small_sphere_in_water_um2_per_um3": {"400 to 700 nm": 6.8, "700 to 1350 nm": 3.4}, "mean_interband_ε2_from_800_to_2500_nm": 20}, "ground_state": {"method": "r²SCAN", "program": "dft", "energy_above_hull_meV_per_atom": 0, "magnetic_order": "none"}, "notes_on_the_results": {"notes": ["The free electrons' plasma energy is 3.97 eV (4.2 across c and 3.5 along c). The plasmon is given for light polarised across c, where the crystal conducts best. That polarisation's ε₁ first rises through zero at 0.74 eV, but with an ε₂ of 28 that is too damped to count as a plasmon. The lowest zero that is sharp, or has little loss, is the plasmon at 12.33 eV.", "Up to 8 eV, the mean ε₂ of the transitions between bands has local peaks of 25 at 0.8 eV, 35 at 2.2 eV and 18 at 4.3 eV. For light polarised across c, the ε₂ of the transitions between bands is already over 1 at 0.3 eV, the lowest energy that is looked at, so no onset is given. A clear window, in which it stays under 1 just above the plasmon, is looked for only where the plasmon lies under 5 eV.", "Between 0.5 and 5 eV, a small sphere of it in water absorbs with its most prominent peak at 3.66 eV, where its cross-section for each volume is 33 μm² per μm³ and ε is −3.7 + 11i for the polarisation that absorbs most. By 5 eV that cross-section has risen further, to 53. The sphere's plasmon needs ε₁ near −3.5 and a small ε₂.", "From 3.89 eV to 3.95 eV, ε₁ is negative for one polarisation and positive for another, and that is the widest of several such stretches. But to count as hyperbolic it has to be larger in size than ε₂ in both, and no such range is 0.05 eV wide. Within that stretch it comes nearest at 3.92 eV, where ε is −0.46 + 13i across c and 0.55 + 13i along c."]}, "run_times": {"this_property": ["r²SCAN single point with independent-particle optics (16 atoms, 256 k-points, 128-point k-mesh for the optics, 289 bands, k·p interpolation between the k-points): 5.6 min on 4 vCPUs (Intel Xeon)."]}}